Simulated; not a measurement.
{"fragment": "CH2OH", "formula": "CH3O", "covered_by": "Cl*, 7 in the cell, or 7.0 a nm²", "face": "Rh(111)", "about": "Part of a network of reactions for the thermal atomic layer deposition of Rh on itself. The slab was cut from the crystal at rev-vdW-DF2's lattice (a = 3.811 Å), and is 6.6 Å thick, with its lowest 50% of atoms held. In rev-vdW-DF2's tests of this slab with Cl, CO and an adatom, a finer k-mesh than the energies' moved an energy of adsorption by up to 0.01 eV (0.6%), a wider cell (where the site was the same) by 0.04 eV (2.1%), and more held layers by 0.06 eV (3.0%), where the percentages are of those energies' mean size. The clean slab has no moment in rev-vdW-DF2, but r²SCAN+rVV10 has a magnetic state that is 3 meV an atom lower, which isn't used.", "method": "Plane-wave PAW DFT in our DFT code. rev-vdW-DF2 made the structures and vibrations, from starts that learned potentials proposed, and r²SCAN+rVV10, optB88-vdW and RPBE are single points on those structures. optB88-vdW is close kin to rev-vdW-DF2, so their agreement shows little. RPBE has no dispersion, so it binds large fragments too weakly, to the slab and to each other. A star marks what is adsorbed. Energies are electronic, with no zero-point energy unless they say so. PET-MAD ran with D3 dispersion. The slab is Rh64, with its lowest 32 atoms held, in a cell of 1.01 nm² by 22.5 Å, with a dipole correction. Its k-mesh is 2×2 shifted for structures and 3×3 shifted for energies, which are extrapolated from a Gaussian smearing of 0.2 eV. Each energy had a search for lower electronic states. rev-vdW-DF2's also tested for a magnet, and the other methods have spin only where it found one. In a bond or a structure the slab's atoms are marked (s) and the layer's (l), and z is from the slab's highest atom under the layer alone. Atoms count as bonded within 1.22 times the sum of their covalent radii plus 0.1 Å, and hollows of different stacking aren't told apart. Wavenumbers are with the slab held still, so by the reduced mass the stretch of a bond to one of its atoms is too low, by up to about half where that atom is much the lighter. The layer is held still too, so the stretch of a heavy atom's bond to one of its light atoms can be several times too low. The layer's copies are spectators, and whatever the equation names is added to them. Every structure has that same count, which stay whole on the slab but are arranged anew, and its energy is taken against the layer alone, as its own search arranged it, which needn't be the lowest way. What is added can squeeze the spectators into the rest of a small cell, which can cost more than on a wide face at this coverage. Only a metal atom that is added, bare or in a complex, may bond to spectators, and not if one of its ligands is their like. Any other bond to one counts as another species, and so as another step. Whether such a layer would form, or last at a process's temperature, isn't tested here.", "the_layer_alone_in_rev-vdW-DF2": {"copies_by_their_bonds": {"Cl to 2 Rh": 5, "Cl to 3 Rh": 2}}, "known_errors": ["Against 9 binding energies of H, O and small molecules on Ru, Rh and Ir, derived from measurements, the mean absolute error was 0.33 eV (29% of the mean size) in rev-vdW-DF2, 0.49 (43%) in r²SCAN+rVV10, 0.33 (29%) in optB88-vdW and 0.29 (25%) in RPBE. In rev-vdW-DF2, all of them were too strong. RPBE's error is mostly that of NH₃ and two alkanes, which it binds too weakly or not at all. In rev-vdW-DF2, 7 differences between them of over 0.2 eV (0.61 on average) were 25% off, and 100% had the right sign. So rev-vdW-DF2 missed our pass mark (0.2 eV and 25%, with differences under 50% off and 85% right in sign). Trends between faces are barely tested. No measured case had a halogen, a precursor or a large ligand, or was on Mo or a compound.", "That check is of clean faces. Among spectators only two values were checked, water's binding among O on Ru and CO's barrier to burning among O on Rh (with 0.44 of a layer, against the measured 0.5), and the mean absolute error was 0.18 eV (20% of the mean size) in rev-vdW-DF2, 0.33 (37%) in r²SCAN+rVV10, 0.18 (21%) in optB88-vdW and 0.27 (30%) in RPBE. These are too few for a pass.", "A lower arrangement may exist. A fragment that is no step's reactant has seldom had such a start.", "Of 161 random states and tops on covered faces, a search twice as long from another seed found one lower by over 0.1 eV for 29 (18%), by 1.12 eV at most, and only a higher one for 25. It found one for 1 of the 2 that had none.", "In 14 random cases with no spin in the narrower cells, VASP's r²SCAN+rVV10 gave the saddles' heights over their two ends within 0.008 eV of this program's on average (1.0% of their mean size), and 0.04 eV at worst."], "search": "The learned potential PET-MAD relaxed 56 starts, and then 32 changes to the lowest. Some were set aside, as it bonded to a spectator (8 starts). Another learned potential relaxed the lowest again. DFT relaxed 5 of the proposed structures.", "reaction": "CH4(g) + H2O(g) → CH2OH* + 1.5 H2(g)", "its_energy_eV": {"covered": {"rev-vdW-DF2": 1.41, "r²SCAN+rVV10": 1.46, "optB88-vdW": 1.33, "RPBE": 2.5, "range": "1.17 eV, 70% of their mean size (0.13 eV without RPBE)", "signs": "agree"}, "clean": {"rev-vdW-DF2": 0.9, "r²SCAN+rVV10": 0.87, "optB88-vdW": 0.87, "RPBE": 1.75}}, "rise_from_the_clean_face_eV": {"rev-vdW-DF2": 0.51, "r²SCAN+rVV10": 0.59, "optB88-vdW": 0.46, "RPBE": 0.75, "range": "0.29 eV, 50% of their mean size (0.13 eV without RPBE)", "signs": "agree"}, "in_rev-vdW-DF2": {"bonded": "C to 1 Rh; O to 1 Rh", "bonded_on_the_clean_face": "C to 1 Rh; O to 1 Rh", "bonds_to_the_slab_Å": {"C1–Rh(s)": [2.09], "O4–Rh(s)": [2.16]}, "own_bonds_Å": {"C1–H2": 1.1, "C1–H3": 1.1, "C1–O4": 1.43, "O4–H5": 1.0}, "bader_charge_e": 0.02, "bader_charges_e": {"C1": 0.32, "H2": 0.07, "H3": 0.07, "O4": -1.03, "H5": 0.59}, "work_function_eV": {"the_layer_alone": 5.65, "with_it": 5.66}, "wavenumbers_cm-1": "173 198 264 328 492 654 799 877 1067 1124 1244 1383 2974 3064 3088", "to_the_nearest_spectators_Å": ["H5–Cl(l) 2.06", "H2–Cl(l) 2.74", "O4–Cl(l) 3.15"], "structure_Å": "C1 0.00 0.00 2.06; H2 -0.97 0.12 2.55; H3 0.61 -0.79 2.50; O4 0.76 1.22 2.07; H5 0.23 2.01 2.39; Rh(s) -0.30 -0.61 0.08; Rh(s) 1.01 1.66 -0.02; Cl(l) -0.09 4.05 2.34; Cl(l) -3.05 1.81 1.98; Cl(l) 3.44 -0.44 2.04"}, "run_times": ["a search for a fragment's layers with the learned potential PET-MAD (80 atoms): 1,320 s on 16 vCPUs (AMD EPYC).", "anneals by molecular dynamics, and relaxations with a learned potential, and not DFT (71 atoms): 82 s on one shared H100.", "relaxations with a learned potential, and not DFT, 2 runs (71 to 76 atoms): 2 s each on one shared H100.", "rev-vdW-DF2 relaxation of a slab in our DFT code, 9 runs (71 to 76 atoms): 32 to 280 s each on 16 vCPUs (AMD EPYC, Intel Xeon).", "rev-vdW-DF2 single point on a slab in our DFT code, with a search for lower electronic states, 3 runs (71 to 76 atoms): 17 to 873 s each on 16 vCPUs (AMD EPYC, Intel Xeon).", "a search for a fragment's poses with the learned potential PET-MAD (69 atoms): 173 s on 16 vCPUs (AMD EPYC).", "a search for a fragment's poses among spectators with the learned potential PET-MAD (76 atoms): 287 s on 16 vCPUs (Intel Xeon).", "r²SCAN+rVV10 single point on a slab in our DFT code, with a search for lower electronic states, 2 runs (71 to 76 atoms): 145 to 193 s each on 16 vCPUs (AMD EPYC, Intel Xeon).", "optB88-vdW single point on a slab in our DFT code, with a search for lower electronic states, 2 runs (71 to 76 atoms): 63 to 179 s each on 16 vCPUs (AMD EPYC, Intel Xeon).", "RPBE single point on a slab in our DFT code, with a search for lower electronic states, 2 runs (71 to 76 atoms): 42 to 123 s each on 16 vCPUs (AMD EPYC, Intel Xeon).", "rev-vdW-DF2 force constants of an adsorbate by finite differences in our DFT code (76 atoms): 1,340 s on 16 vCPUs (Intel Xeon)."]}